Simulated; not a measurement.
{"formula": "Li10Se4S", "space_group": "R-3m", "property": "orbital make-up of the electronic states", "method": {"name": "r²SCAN, with Löwdin's projections of the states", "program": "our DFT code", "known_error": "In our tests on 61 crystals, our DFT code and VASP agreed within 0.05 eV on a centre and 1 point on a share nine times in ten, but another choice of orbitals often changes a share by 10 to 60% of itself, and typically moves a centre by 0.1 eV, or by 0.3 for an early metal's d and 0.7 for a metal's p."}, "notes": ["Our DFT code projects the states on free atoms' orbitals, made orthogonal by Löwdin's method, and our own script averages over energy, so counts and shares are approximate.", "A shell's centre is the mean energy of the middle 80% of its filled states, over all its element's atoms, and its marks are the means around their 10% and 90% points. Its count includes its share of the bonds, so a formally empty shell has one too.", "Energies are from the valence-band top, and states are counted down to −17 eV. A shell may have gaps between its marks, so its centre is a mean and needn't be a level. Weight in a distant band can pull a mark far out, and the centre too.", "The shares of the highest filled and the lowest empty state are means over any states that are degenerate with them. Those within 0.3 eV can differ, since a flatter band nearby can outweigh that state.", "These states are calculated without spin–orbit coupling, which would split Se 4p.", "The remaining notes are on the crystal's structure and ground state.", "The gap in r²SCAN is typically 20 to 30% too narrow, by our tests."], "caution": "Some of these results are doubtful; see the notes after them.", "values": {"filled_shells": {"Se 4p": {"electrons_per_atom": 5.4, "centre_eV": -1.35, "lower_mark_eV": -2.5, "upper_mark_eV": -0.5}, "S 3p": {"electrons_per_atom": 5.4, "centre_eV": -1.71, "lower_mark_eV": -2.6, "upper_mark_eV": -0.8}}, "shares_within_0.3_eV_of_the_valence_band_top_percent": {"Se 4p": 93, "S 3p": 6, "the rest": 2}, "shares_within_0.3_eV_of_the_conduction_band_bottom_percent": {"Se 4p": 1, "the rest": 98}, "shares_of_the_highest_filled_state_percent": {"Se 4p": 97, "S 3p": 2, "the rest": 1}, "shares_of_the_lowest_empty_state_percent": {"the rest": 100}}, "structure": {"cell": {"a": 4.192, "c": 51.313}, "sites": [["Li", "6c", 0, 0, 0.0479], ["Li", "6c", 0, 0, 0.1499], ["Li", "6c", 0, 0, 0.2511], ["Li", "6c", 0, 0, 0.3484], ["Li", "6c", 0, 0, 0.4492], ["Se", "6c", 0, 0, 0.2005], ["Se", "6c", 0, 0, 0.3986], ["S", "3a", 0, 0, 0]], "relaxed_in": "r²SCAN", "starting_structure": "a calculated one from the Alexandria database"}, "ground_state": {"method": "r²SCAN", "program": "our DFT code", "energy_above_hull_meV_per_atom": 4, "magnetic_order": "none"}, "notes_on_the_results": {"notes": ["The rest of the states lies in shells that aren't named, such as most elements' outer s, or in no orbital, as between the atoms. At the conduction-band bottom it is so large that the named shells are a poor description. Most metals' empty p shells aren't projected on, so their neighbours' counts and shares take in part of that weight."]}, "run_times": {"this_property": ["Our DFT code, r²SCAN single point with density of states (15 atoms, 7×7×7 k-mesh, 15×15×15 k-mesh for the density of states): 54 s on 16 vCPUs (Intel Xeon)."]}}